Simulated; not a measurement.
{"reaction": "BCl3(PMe3) → BCl3 + PMe3", "what": "Loss of PMe3 from trichloro(trimethylphosphine)boron as a neutral molecule, in the gas", "ligands": {"PMe3": "trimethylphosphine"}, "about": "Each species is calculated as one uncharged molecule in vacuum, in its lowest form found, whatever its form in a real solid, liquid or vapour. Molecules are chosen to fill series, and some have never been made.", "series": ["Loss of PMe3 from MCl3(PMe3) as a neutral molecule, in the gas", "Loss of L from BCl3L as a neutral molecule, in the gas", "Loss of PMe3 from B(PMe3)Z3 as a neutral molecule, in the gas"], "method": {"program": "The DFT code, in Gaussian basis sets, with all electrons and scalar relativity (X2C).", "structures": "Shapes, conformers and spins were searched with the learned potential OrbMol-v2. The lowest few of each spin were then relaxed in PBE0-D3(BJ), which also gave the harmonic vibrations. That used x2c-TZVPPall on C and H, and the energies' basis on other atoms.", "energies": "Single points on those structures, each with a search for lower electronic states, in x2c-TZVPPall (quadruple zeta from K on) with added diffuse functions, and with no counterpoise correction. Open shells are unrestricted, and so is a singlet where that lowers it. Each species has the spin that is lowest in ωB97M-V, which is the main method. ωB97M(2) is a double hybrid.", "CCSD(T)": "On restricted Hartree–Fock orbitals, in x2c-TZVPPall, plus MP2's change on going to x2c-QZVPPall with added diffuse functions. Hf to Hg instead have cc-pwCVTZ-PP and cc-pwCVQZ-PP, with core potentials. The valence is correlated, with any shells just under it, and the rest is frozen. It isn't extrapolated to a complete basis.", "thermal_terms": "An ideal gas at 1 bar, of rigid rotors with PBE0-D3(BJ)'s unscaled harmonic vibrations. The entropy of modes under about 100 cm⁻¹ is damped by Grimme's formula. Only one conformer counts, so entropies and free energies of floppy molecules are rough. All the methods share these terms, and the spin–orbit shift.", "charges_and_bond_orders": "Intrinsic charges and spin populations come from the DFT code's own form of intrinsic atomic orbitals, and bond orders are Wiberg–Mayer indices in similar orbitals.", "spin_orbit_coupling": "Only degenerate radicals' first-order lowering is counted, from their PBE0 orbitals, or for a free atom from the DFT code's built-in PBE atom."}, "check_against_measurements": "On 25 measured binding enthalpies of neutral ligands (mostly CO on transition metals, and amines and ethers on group 13), ωB97M-V is off by a mean of 13 kJ/mol (12%), and misses the marks that were set beforehand. Its changes between like molecules are 52% off, and 23 of the 27 clear ones have the right sign. The other methods' mean errors are PBE0-D3(BJ) 14% (a miss), r²SCAN-D4 17% (a miss), ωB97M(2) 27% (a miss), CCSD(T) 9.9% on 18. CCSD(T)'s leaves out 2 cases with a free Cu atom or opposed spins, withheld by a rule made after this check showed that such values can be far off.", "check_of_the_search": "Of 139 random reactions that were searched again, with 2.5 times the effort and other random starts, 0 of 263 species and 2 of 32 saddles came out over 4 kJ/mol lower. The largest fall in a barrier was 41 kJ/mol (13%). The reaction enthalpies moved by a mean of 0.1 kJ/mol (0.04%). That leaves out 1 whose repeat hadn't ended.", "products_less_reactants": {"enthalpy_at_298_K_kJ_per_mol": {"ωB97M-V": 120.8, "PBE0-D3(BJ)": 135.8, "r²SCAN-D4": 126.5, "ωB97M(2)": 121.2, "CCSD(T)": 119.7}, "agreement": "The 5 values agree on its sign. They span 16 kJ/mol, or 13% of ωB97M-V's.", "its_parts_kJ_per_mol": {"ωB97M-V electronic energy": 127.9, "spin–orbit shift": 0.0, "PBE0-D3(BJ) zero-point energy": -6.6, "heating to 298 K": -0.6}, "PBE0-D3(BJ)_entropy_at_298_K_J_per_mol_K": 165, "ωB97M-V_Gibbs_energy_at_1_bar_kJ_per_mol": {"298 K": 72, "500 K": 37, "700 K": 3}, "D3(BJ)_dispersion's_part_of_PBE0's_value_kJ_per_mol": 23.5}, "the_broken_bond_in_PBE0-D3(BJ)": {"ligand": "PMe3", "distances_Å": {"B–P": 1.958}, "bond_order": 0.86, "relaxed_force_constant_N_per_m": 202, "ligand's_intrinsic_charge_e": 0.74, "ligand's_Bader_charge_e": 0.33, "electronic_energy_to_part_the_unrelaxed_fragments_kJ_per_mol": 281, "their_relaxation_afterwards_kJ_per_mol": {"the rest": -111, "the ligand": -27}}, "ceilings_on_the_rate": {"method": "A rough ceiling, as no path was searched: the equilibrium constant, times the rate at which the two products would rejoin if every collision of hard spheres 5 Å across did so, and at most kT/h. A barrier to rejoining, a change of spin or the need to line up makes the real rate lower, perhaps by powers of ten. It's the forward rate alone, in the high-pressure limit, so a small molecule at a reactor's pressure can be far slower, and a surface far faster. The rates aren't checked against measurements, and an error of 10 kJ/mol changes one 8-fold at 300 °C. The methods share their entropies, whose error can be tenfold too, and isn't in the spread.", "200 °C": {"log10_of_the_rate_per_s": {"ωB97M-V": 5.2, "PBE0-D3(BJ)": 3.5, "r²SCAN-D4": 4.5, "ωB97M(2)": 5.1, "CCSD(T)": 5.3}, "spread_across_methods_in_powers_of_ten": 1.8, "in_ωB97M-V": {"set_by": "the products' parting", "ΔH_kJ_per_mol": 118, "log10_of_the_prefactor_of_exp(−ΔH/RT)_per_s": 18.2}}, "300 °C": {"log10_of_the_rate_per_s": {"ωB97M-V": 7.5, "PBE0-D3(BJ)": 6.1, "r²SCAN-D4": 6.9, "ωB97M(2)": 7.4, "CCSD(T)": 7.6}, "spread_across_methods_in_powers_of_ten": 1.5, "in_ωB97M-V": {"set_by": "the products' parting", "ΔH_kJ_per_mol": 117, "log10_of_the_prefactor_of_exp(−ΔH/RT)_per_s": 18.1}}, "400 °C": {"log10_of_the_rate_per_s": {"ωB97M-V": 9.1, "PBE0-D3(BJ)": 7.9, "r²SCAN-D4": 8.6, "ωB97M(2)": 9.0, "CCSD(T)": 9.1}, "spread_across_methods_in_powers_of_ten": 1.2, "in_ωB97M-V": {"set_by": "the products' parting", "ΔH_kJ_per_mol": 115, "log10_of_the_prefactor_of_exp(−ΔH/RT)_per_s": 18.0}}}, "species": [{"species": "BCl3(PMe3)", "name": "trichloro(trimethylphosphine)boron", "formula": "C3H9BCl3P", "spin": "singlet", "starts_relaxed": {"by the learned potential": 32, "by DFT, until clearly higher": 1}, "in_PBE0-D3(BJ)": {"bonds_to_the_centre": [{"ligand": "Cl", "count": 3, "distances_Å": {"B–Cl": 1.838}, "bond_order": 0.95, "relaxed_force_constant_N_per_m": 221, "ligand's_intrinsic_charge_e": -0.21}, {"ligand": "PMe3", "count": 1, "distances_Å": {"B–P": 1.958}, "bond_order": 0.86, "relaxed_force_constant_N_per_m": 202, "ligand's_intrinsic_charge_e": 0.74}], "angles_degrees": {"Cl–B–Cl": [113], "Cl–B–P": [106]}, "centre's_charge_e": {"intrinsic": -0.1, "Bader": 1.78}, "dipole_moment_D": 7.29, "highest_filled_level_eV": -7.71, "orbital_gap_eV": 7.1, "zero_point_energy_kJ_per_mol": 322.2, "entropy_at_298_K_J_per_mol_K": 440, "strongest_harmonic_infrared_bands_[cm⁻¹,km/mol]": [[742, 257], [773, 127], [970, 77], [996, 63], [1314, 45]], "atoms_Å": "B 0.000 0.000 0.000; Cl 1.113 0.696 -1.287; Cl -1.576 -0.645 -0.694; Cl -0.259 1.148 1.413; C -0.035 -2.353 2.024; P 0.937 -1.553 0.737; C 1.269 -2.782 -0.536; C 2.516 -1.081 1.462; H 0.490 -3.217 2.432; H -0.228 -1.628 2.814; H -0.988 -2.664 1.597; H 0.320 -3.095 -0.973; H 1.875 -2.320 -1.315; H 1.790 -3.645 -0.121; H 3.126 -0.613 0.689; H 2.332 -0.351 2.250; H 3.034 -1.949 1.871"}}, {"species": "BCl3", "name": "boron trichloride", "formula": "BCl3", "spin": "singlet", "starts_relaxed": {"by the learned potential": 16, "by DFT, until clearly higher": 3}, "in_PBE0-D3(BJ)": {"bonds_to_the_centre": [{"ligand": "Cl", "count": 3, "distances_Å": {"B–Cl": 1.737}, "bond_order": 1.21, "relaxed_force_constant_N_per_m": 364, "ligand's_intrinsic_charge_e": -0.05}], "angles_degrees": {"Cl–B–Cl": [120]}, "centre's_charge_e": {"intrinsic": 0.14, "Bader": 2.07}, "dipole_moment_D": 0.0, "highest_filled_level_eV": -9.11, "orbital_gap_eV": 7.33, "zero_point_energy_kJ_per_mol": 20.2, "entropy_at_298_K_J_per_mol_K": 290, "strongest_harmonic_infrared_bands_[cm⁻¹,km/mol]": [[252, 1], [456, 4], [973, 698]], "atoms_Å": "B 0.000 0.000 0.000; Cl 0.455 -1.062 -1.298; Cl -0.005 1.720 -0.246; Cl -0.449 -0.658 1.544"}}, {"species": "PMe3", "name": "trimethylphosphine", "formula": "C3H9P", "smiles": "CP(C)C", "spin": "singlet"}], "run_times": ["search over shapes, conformers and spins, with the learned potential OrbMol-v2, 3 runs (4 to 17 atoms): 15 to 76 s each on 4 vCPUs (AMD EPYC).", "PBE0-D3(BJ) relaxations and vibrations, in the DFT code (17 atoms): 171 s on 8 vCPUs (AMD EPYC).", "single points in four functionals, with PBE0's charges and bond orders, in the DFT code (17 atoms): 89 s on 8 vCPUs (AMD EPYC).", "PBE0-D3(BJ) relaxations and vibrations, in the DFT code, 2 runs (4 to 13 atoms): 23 to 41 s each on 4 vCPUs (AMD EPYC).", "single points in four functionals, with PBE0's charges and bond orders, in the DFT code, 2 runs (4 to 13 atoms): 14 to 56 s each on 4 vCPUs (AMD EPYC).", "CCSD(T) in a triple-zeta basis, and MP2 in a quadruple-zeta one, in the DFT code, 2 runs (13 to 17 atoms): 18 to 308 s each on 16 vCPUs (AMD EPYC).", "CCSD(T) in a triple-zeta basis, and MP2 in a quadruple-zeta one, in the DFT code (4 atoms): 7 s on 8 vCPUs (AMD EPYC).", "PBE0-D3(BJ) single points of the two unrelaxed fragments, in the DFT code (4 atoms): 9 s on 4 vCPUs (AMD EPYC)."]}